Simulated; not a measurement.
{"formula": "TcOCl2", "space_group": "C2/m", "property": "electric field gradients and quadrupole couplings", "method": {"name": "r²SCAN+rVV10", "program": "dft", "known_error": "In our tests on 74 crystals, none a known magnet or with a U, 83 quadrupole couplings lay typically 10% from the measured ones, but small ones can be far off, and in four salts with nearly degenerate d orbitals Fe's Mössbauer splittings were mostly 1.6 to 3 times too large."}, "notes": ["The gradients are for atoms at rest. Vzz is the tensor's principal value of largest size. A coupling is the size of eQVzz/h, for the isotope's tabulated quadrupole moment Q (Stone, IAEA, INDC(NDS)-0833, 2021). A site's number counts its element's sites in the structure's order.", "The gradients are those of the magnetic state, whose order, uneven filling of the orbitals or slight distortion can give a site a gradient or an asymmetry that the structure's symmetry forbids. Where it makes a site's atoms differ, the largest is given. An NQR line leaves out the hyperfine field of that order, which would split it.", "The remaining notes are on the crystal's structure and ground state.", "Without a U, r²SCAN+rVV10 can turn an insulating oxide or halide with moments into a metal.", "r²SCAN+rVV10 can give a metal moments that are too large, or that the real one lacks, and can choose the wrong order."], "caution": "Some of these results are doubtful; see the notes after them.", "structure": {"cell": {"a": 12.46, "b": 3.688, "c": 6.714, "beta": 105.84}, "sites": [["Tc", "4i", 0.0004, 0, 0.2659], ["O", "4i", 0.4995, 0, 0.7342], ["Cl", "4i", 0.1372, 0, 0.0685], ["Cl", "4i", 0.1511, 0, 0.5777]], "relaxed_in": "r²SCAN+rVV10", "starting_structure": "a calculated one from the Open Quantum Materials Database"}, "values": {"sites": {"Tc": {"Vzz_1e21_V_per_m2": -21.5, "asymmetry": 0.05, "isotope": "99Tc", "quadrupole_coupling_size_MHz": 66.9, "highest_NQR_line_MHz": 11.2}, "O": {"Vzz_1e21_V_per_m2": -0.21, "asymmetry": 0.4, "isotope": "17O", "quadrupole_coupling_size_MHz": 0.129, "highest_NQR_line_MHz": 0.037}, "Cl1": {"Vzz_1e21_V_per_m2": -17.2, "asymmetry": 0.31, "Vzz_axis": "along b", "isotope": "35Cl", "quadrupole_coupling_size_MHz": 34.0, "highest_NQR_line_MHz": 17.3}, "Cl2": {"Vzz_1e21_V_per_m2": -17.8, "asymmetry": 0.02, "Vzz_axis": "along b", "isotope": "35Cl", "quadrupole_coupling_size_MHz": 35.2, "highest_NQR_line_MHz": 17.6}}}, "ground_state": {"method": "r²SCAN+rVV10", "program": "dft", "energy_above_hull_meV_per_atom": 68, "magnetic_order": "antiferromagnetic"}, "notes_on_the_results": {"notes": ["By Löwdin's projections, Cl1's p orbital along the axis of Vzz holds 1.95 electrons, and the two across it 1.69 each on average; Cl2's p orbital along the axis of Vzz holds 1.95 electrons, and the two across it 1.67 each on average. These counts move charge from anions to cations, so they compare only between sites with like neighbours, and to about 0.03 electron. In our tests such counts followed large changes of a gradient, but not always those of about 10%.", "At Tc and O, a coarser mesh of k-points may change the gradient by up to a quarter, or by 0.04 × 10²¹ V/m² where it is small."]}, "run_times": {"this_property": ["r²SCAN+rVV10 single point with electric field gradients, 2 runs (16 atoms, spin-polarised): 39 s (324 k-points) and 2.5 min (720 k-points) on 16 vCPUs.", "r²SCAN+rVV10 single point (16 atoms, 324 k-points, spin-polarised): 83 s on 16 vCPUs (Intel Xeon).", "Together these used 73 vCPU-minutes."]}}